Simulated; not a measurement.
{"formula": "MnNi4Ga3", "space_group": "R-3m", "property": "Bader charges", "method": {"name": "r²SCAN, with Bader's analysis of the density", "program": "our DFT code", "known_error": "In our tests on over 100 crystals, our DFT code's and VASP's mean charges of an element differed by 0.01 e in the median, and by about 0.3 e at most, in perchlorates, where our DFT code's match a calculation with all the electrons."}, "notes": ["Sites are numbered by element in the order of the structure's list, and are given only where an element's atoms differ by 0.05 e or more.", "A Bader charge is not an oxidation state: in a salt it's usually smaller, and in an alloy it also counts how the atoms share the space.", "Our own script averages the atoms' charges, and gives any maximum of the density on a bond between two like atoms of a non-metal or metalloid to those atoms.", "Electrons between the atoms, as in an electride, count as an atom's unless the density has a maximum there.", "The remaining notes are on the crystal's structure and ground state.", "r²SCAN can give a metal moments that are too large, or that the real one lacks, and can choose the wrong order."], "values": {"mean_charges_e": {"Mn": 0.68, "Ni": -0.39, "Ga": 0.29}, "charges_of_unlike_sites_e": {"Ni1": -0.35, "Ni2": -0.43, "Ga1": 0.34, "Ga2": 0.26}, "mean_basin_volumes_Å3": {"Mn": 10.6, "Ni": 12.3, "Ga": 12.0}}, "structure": {"cell": {"a": 4.072, "c": 20.029}, "sites": [["Mn", "3a", 0, 0, 0], ["Ni", "6c", 0, 0, 0.1276], ["Ni", "6c", 0, 0, 0.3776], ["Ga", "3b", 0, 0, 0.5], ["Ga", "6c", 0, 0, 0.2536]], "relaxed_in": "r²SCAN", "starting_structure": "a calculated one from the Alexandria database"}, "ground_state": {"method": "r²SCAN", "program": "our DFT code", "energy_above_hull_meV_per_atom": 26, "magnetic_order": "ferromagnetic"}, "run_times": {"this_property": ["Our DFT code, r²SCAN single point with Bader charges (8 atoms, 864 k-points, spin-polarised): 91 s on 4 vCPUs (AMD EPYC)."]}}